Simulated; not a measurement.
{"formula": "AgZn2GaS4", "space_group": "I-42m", "property": "relaxed structure and formation energy", "method": {"name": "r²SCAN", "program": "dft", "known_error": "On compounds other than oxides and halides in our tests, it missed measured formation enthalpies by 0.06 eV per atom and volumes by 1.6% on average. Its competing phases and elements may have used one too. Put on one zero, their energies agreed within 0.13 meV per atom in nine of ten, but about one magnetic run in fifty ended in another state."}, "notes": ["A learned potential took the relaxation's first steps, and DFT finished it. No distortion of lower symmetry was looked for, except any that an order of spins or orbitals brings, so the crystal may be unstable against one.", "The hull is built from a list of measured and predicted phases of these elements, in the same method. Most of those were relaxed by a learned potential and then loosely by DFT, which in a few left the potential's cell as it was.", "In our tests the cohesive energies of 22 transition metals missed by 0.4 eV per atom on average, and a compound carries its elements' errors in proportion.", "The formation energy is relative to fcc Ag, hcp Zn, α-Ga and orthorhombic S₈.", "Our list of phases has no other structure of this formula, so none was compared.", "r²SCAN puts Cu's and Ag's filled d levels too high, so such a compound's gap is typically 0.6 to 1.1 eV too narrow, and can close."], "structure": {"cell": {"a": 5.553, "c": 10.637}, "sites": [["Ag", "2a", 0, 0, 0], ["Zn", "4d", 0, 0.5, 0.25], ["Ga", "2b", 0, 0, 0.5], ["S", "8i", 0.2313, 0.2313, 0.3702]], "relaxed_in": "r²SCAN", "before_relaxation": {"source": "a calculated one, made by putting other elements into a structure from the Materials Project or the Crystallography Open Database and relaxing it with the learned potential PET-OMat", "space_group": "I-42m", "cell": {"a": 5.606, "c": 10.749}, "sites": [["Ag", "2a", 0, 0, 0], ["Zn", "4d", 0, 0.5, 0.25], ["Ga", "2b", 0, 0, 0.5], ["S", "8i", 0.2325, 0.2325, 0.3708]]}}, "values": {"formation_energy_eV_per_atom": -0.798, "energy_above_hull_meV_per_atom": 10, "cohesive_energy_eV_per_atom": 3.36, "band_gap_eV": 2.04, "gap_is_direct": true, "least_direct_gap_eV": 2.04, "density_g_per_cm3": 4.42, "volume_Å3_per_atom": 20.5, "magnetic_order": "none", "dimensions_of_bonding": 3, "is_polar": false, "nearest_neighbours_Å": {"Ga–S": 2.28, "Zn–S": 2.35, "Ag–S": 2.52}, "neighbours": {"Ag": "4 S at 2.52 Å [AgS₄ tetrahedron, angles 107 to 114°]", "Zn": "4 S at 2.35 Å [ZnS₄ tetrahedron, angles 107 to 114°]", "Ga": "4 S at 2.28 Å [GaS₄ tetrahedron]", "S": "1 Ga at 2.28 Å, 2 Zn at 2.35 Å and 1 Ag at 2.52 Å"}, "shortest_distances_of_other_pairs_Å": {"Ag–Zn": 3.84, "Zn–Ga": 3.84, "Ag–Ga": 3.93, "Zn–Zn": 3.93}, "lowest_mixture_of_other_formulas": [{"formula": "ZnS", "space_group": "F-43m", "share_of_atoms": 0.5, "formation_energy_eV_per_atom": -0.982, "structure_is_from": "the Materials Project"}, {"formula": "AgGaS2", "space_group": "I-42d", "share_of_atoms": 0.5, "formation_energy_eV_per_atom": -0.634, "structure_is_from": "the Materials Project"}], "energy_above_that_mixture_meV_per_atom": 10}, "notes_on_the_results": {"notes": ["Through its 4 S, Ag shares corners with 8 Zn and 4 Ga. Through its 4 S, Zn shares corners with 4 Ag, 4 Zn (Zn–S–Zn 113°) and 4 Ga. Through its 4 S, Ga shares corners with 4 Ag and 8 Zn.", "No moments survive from a start with parallel spins.", "The band gap is direct, at Γ."]}, "run_times": {"relaxation_and_ground_state": ["The learned potential PET-MAD, first guess at the structure, which DFT may not use (8 atoms): 10 s on 4 vCPUs (Intel Xeon).", "r²SCAN single point, 2 runs (8 atoms): 7 s (75 k-points, spin-polarised) and 10 s (245 k-points) on 4 vCPUs (Intel Xeon 6975P-C).", "r²SCAN relaxation (8 atoms, 75 k-points, 5 steps): 10 s on 4 vCPUs (Intel Xeon 6975P-C).", "r²SCAN single point with band energies, 2 runs (8 atoms, 75 k-points): 8 s (bands at 3 k-points) and 11 s (bands at 61 k-points) on 4 vCPUs (AMD EPYC).", "Together these used 3.7 vCPU-minutes."]}}